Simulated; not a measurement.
{"formula": "TlMnCrI6", "space_group": "P312", "property": "effective masses", "method": {"name": "r²SCAN+U+rVV10 without spin–orbit coupling or phonons, as the bare bands' conductivity masses, averaged over each edge's carriers at 300 K", "program": "The DFT code and BoltzTraP2 26.3.1", "known_error": "We have no test on magnets, whose masses depend strongly on the functional and the U."}, "notes": ["A carrier's mass is the harmonic mean over directions.", "The distance to the next band is the least at one k-point, among the states within 0.1 eV of the edge.", "A density-of-states mass is that of one band with both spins which would hold as many carriers.", "Spin–orbit coupling on its heavy atoms can change the masses markedly.", "The moments are held in their order, which a real crystal may have lost at 300 K. Another order, even of nearly the same energy, can halve or double a heavy mass.", "These masses can depend strongly on the U, and with the same U two codes differed by a quarter in one of our tests. Real carriers in such a crystal may hop as small polarons, which are left out.", "Coordinates of k are in the reciprocal axes of the conventional cell.", "The remaining notes are on the crystal's structure and ground state.", "In our tests on five chlorides and bromides, the gap in r²SCAN with a U was up to 1.5 eV too narrow.", "With spin–orbit coupling a gap in r²SCAN+U+rVV10 is usually too narrow, so it needn't be nearer the real one than the gap without.", "r²SCAN+U+rVV10 can choose the wrong magnetic order, or give one to a crystal that really has none."], "caution": "Some of these results are doubtful; see the notes after them.", "structure": {"cell": {"a": 7.309, "c": 7.376}, "sites": [["Tl", "1a", 0, 0, 0], ["Mn", "1d", "1/3", "2/3", 0.5], ["Cr", "1f", "2/3", "1/3", 0.5], ["I", "6l", 0.375, 0.0137, 0.2811]], "relaxed_in": "r²SCAN+U+rVV10 (U = 1.7 eV on Mn and 1 eV on Cr)", "starting_structure": "a calculated one from the Alexandria database"}, "values": {"electron_mass_mₑ": 1.1, "electron_masses_by_direction_mₑ": {"in the ab plane": 1.1, "along c": 0.95}, "electron_density_of_states_mass_mₑ": 0.94, "effective_density_of_conduction_states_at_300_K_per_cm3": 2.3e+19, "conduction_bottom_at": "near k = (0.33, 0.33, 0.41)", "distance_to_the_next_conduction_band_of_its_spin_eV": 0.33, "distance_to_the_conduction_bottom_of_the_other_spin_eV": 1.93, "hole_mass_mₑ": 0.95, "hole_masses_by_direction_mₑ": {"in the ab plane": 1.1, "along c": 0.76}, "hole_density_of_states_mass_mₑ": 0.9, "effective_density_of_valence_states_at_300_K_per_cm3": 2.1e+19, "valence_top_at": "near k = (0.34, 0.32, 0.12)", "distance_to_the_next_valence_band_of_its_spin_eV": 0.35, "distance_to_the_valence_top_of_the_other_spin_eV": 0.31}, "ground_state": {"method": "r²SCAN+U+rVV10", "program": "dft", "energy_above_hull_meV_per_atom": 55, "magnetic_order": "ferromagnetic", "kind_of_order_is_decided_in_this_method": false}, "notes_on_the_results": {"notes": ["The gap of these bands, 0.66 eV, is well under HSE06's, 1.22, but HSE06 can overstate the gaps of such compounds, so either may be the nearer.", "The remaining notes are on the crystal's structure and ground state.", "The magnetic order is undecided, since the lowest states are too close to rank with confidence.", "The gap depends on the order: in r²SCAN+U+rVV10 and on the same k-points, another state, with opposed spins and no net moment, has a gap that is 0.26 eV wider."]}, "run_times": {"this_property": ["r²SCAN+U+rVV10 single point with band energies, 6 runs (9 atoms, 150 k-points, spin-polarised): from 17 s (bands at 2 k-points) to 1.7 min (bands at 320 k-points) on 16 vCPUs (Intel Xeon), summing to 6.2 min.", "BoltzTraP2, band interpolation and Boltzmann transport (9 atoms, 6 bands, 429 irreducible k-points): 6 s on 4 vCPUs (AMD EPYC).", "Together these used 1.7 vCPU-hours."]}}